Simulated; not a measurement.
{"formula": "BaSr4U3O14", "space_group": "Cmce", "property": "refractive index and optical absorption", "method": {"name": "r²SCAN with spin–orbit coupling, by independent particles, with the shift that would give HSE06's gap without the coupling, and without excitons, local fields or phonons", "program": "dft", "known_error": "In our tests it missed 15 measured gaps of compounds of Tl, Pb or Bi by 0.4 eV on average, mostly too low, and eight refractive indices were 4% too high."}, "notes": ["Each transition is smeared by 0.1 eV, which limits how well an onset is placed.", "The remaining notes are on the crystal's structure and ground state.", "Where empty 5f levels set the gap, that in r²SCAN can be far narrower than a hybrid functional's, and we haven't tested it against measurement.", "With spin–orbit coupling a gap in r²SCAN is usually too narrow, so it needn't be nearer the real one than the gap without."], "caution": "Some of these results are doubtful; see the notes after them.", "structure": {"cell": {"a": 11.394, "b": 11.399, "c": 11.001}, "sites": [["Ba", "4a", 0, 0, 0], ["Sr", "8e", 0.25, 0.0212, 0.25], ["Sr", "8f", 0, 0.2487, 0.2755], ["U", "4b", 0.5, 0, 0], ["U", "8c", 0.25, 0.25, 0], ["O", "8f", 0, 0.0651, 0.6632], ["O", "16g", 0.1267, 0.12, 0.4254], ["O", "16g", 0.1407, 0.1736, 0.1241], ["O", "16g", 0.1701, 0.1373, 0.8826]], "relaxed_in": "r²SCAN", "starting_structure": "a calculated one from the Materials Project"}, "values": {"refractive_index_at_long_wavelengths": 1.94, "electronic_permittivity": 3.78, "refractive_index_at_589_nm": 1.99, "refractive_index_at_589_nm_by_polarisation": {"along a": 1.98, "along b": 1.99, "along c": 1.99}, "birefringence_at_long_wavelengths": 0.022, "birefringence_at_589_nm": 0.017, "abbe_number": 30, "onset_of_direct_absorption_at_1_per_μm_eV": 3.88, "onset_above_band_gap_eV": 0.26, "onset_of_direct_absorption_at_10_per_μm_eV": 4.97, "direct_absorption_at_589_nm_per_μm": 0, "efficiency_of_an_ideal_solar_cell_0.5_μm_thick_by_direct_absorption_percent": 0.2}, "ground_state": {"method": "r²SCAN", "program": "dft", "energy_above_hull_meV_per_atom": 0, "magnetic_order": "none"}, "notes_on_the_results": {"notes": ["Every transition is moved up by 1.69 eV, which without the coupling would make the least direct gap 3.98 eV, as in HSE06. The coupling narrows r²SCAN's least direct gap by 0.36 eV, to 1.93 eV, which the shift makes 3.62 eV. It narrows r²SCAN's band gap by 0.36 eV, and the same change turns the 3.98 eV in HSE06 into 3.62 eV.", "The polarisations' onsets lie close together: their spread, from where one reaches 1 per μm to where all do, is 0.07 eV.", "Up to 11 eV, the mean ε₂, smoothed by 0.1 eV, has peaks of 3.7 at 8.5 eV and 4.0 at 9.7 eV.", "Without the coupling, by the same functional and shift, absorption would reach 1 per μm at 4.40 eV, which is 0.42 eV above its band gap of 3.98 eV; the index at 589 nm would be 1.99; the Abbe number would be 30.7; a film's efficiency would be 0.0%.", "With an empty 5f shell, the real absorption can begin far under HSE06's gap. UO₃'s begins about 1 eV under it (Wei et al., Chem. Sci. 16, 6744, 2025), and uranyl salts absorb from 2.5 eV (Skrodzki et al., Sci. Rep. 8, 11629, 2018), though our HSE06 gives UO₂F₂ a gap of 5.0 eV. r²SCAN misplaces the f levels of uranium, so the transitions from or to them are unreliable.", "The remaining notes are on the crystal's structure and ground state.", "The ground state's band edges weren't searched for again with spin–orbit coupling, so its gap with that may be too wide."]}, "run_times": {"this_property": ["r²SCAN single point (44 atoms, 16 k-points): 17 s on 4 vCPUs (AMD EPYC).", "HSE06 single point with band energies (44 atoms, 16 k-points, bands at 3 k-points): 4.4 min on 32 vCPUs (AMD EPYC).", "r²SCAN+SOC single point with band energies (44 atoms, 16 k-points, with a search for the band edges over many further k-points): 60 s on 16 vCPUs (Intel Xeon).", "r²SCAN+SOC single point with independent-particle optics (44 atoms, 45 k-points, 360-point k-mesh for the optics, 534 empty bands): 3.2 h on 32 vCPUs (Intel Xeon).", "r²SCAN single point with independent-particle optics, 2 runs (44 atoms, 443 bands): 2.4 min (45 k-points, 360-point k-mesh for the optics) and 2.6 min (32 k-points, k·p interpolation between the k-points) on 16 vCPUs.", "Together these used 106 vCPU-hours."]}}